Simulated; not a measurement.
{"series": "Permittivity and gap: perovskite SrTiO₃ with n times 1 Ba for Sr, in the lowest arrangement found, as a (001) film at −3% biaxial strain", "what_changes": "the share", "about": "These values are gathered from the members' own records, and the series may have further members that aren't given here. A pair of members is compared in the methods that have both. The methods disagree on it if two put it in opposite orders, each by more than any stated margin, and it's otherwise too close to tell if one is within that margin. Signs are counted likewise. A percentage is null where the mean size is within the margin. Agreement between methods doesn't show that they're right.", "quantities": [{"quantity": "1000 over the static permittivity normal to the film", "methods_and_checks": [{"for": ["n = 0"], "about": "DFT in VASP at 0 K, in small ordered cells, from structures that the learned potential PET-MAD proposed. Each functional has its own relaxations. A ferroelectric cell's permittivity is that of one frozen domain. So a dopant or strain that makes it more polar can lower it here, and yet raise it at room temperature, by bringing the Curie point nearer. No such permittivity has a check against measurements. Of the checks against measurements that bear on such cells, r²SCAN+rVV10 passed 2 and missed 3, as the members' records say. Undoped SrTiO₃ is slightly ferroelectric here in r²SCAN+rVV10 and PBEsol, but not in the LDA, so a change that undoes this can raise its permittivity. The real crystal isn't polar even when cold, because of its ions' quantum motion, which is left out here."}, {"for": ["n = 1 in 4 formula units, Sr₃BaTi₄O₁₂", "n = 3 in 4 formula units, SrBa₃Ti₄O₁₂"], "about": "DFT in VASP at 0 K, in small ordered cells, from structures that the learned potential PET-MAD proposed. Each functional has its own relaxations. A ferroelectric cell's permittivity is that of one frozen domain. So a dopant or strain that makes it more polar can lower it here, and yet raise it at room temperature, by bringing the Curie point nearer. No such permittivity has a check against measurements. Of the checks against measurements that bear on such cells, r²SCAN+rVV10 passed 2 and missed 4, as the members' records say. It missed the check of changes with doping and alloying. A doped cell is one arrangement in one shape of cell, either of which can decide the sign of a change. Undoped SrTiO₃ is slightly ferroelectric here in r²SCAN+rVV10 and PBEsol, but not in the LDA, so a change that undoes this can raise its permittivity. The real crystal isn't polar even when cold, because of its ions' quantum motion, which is left out here."}], "members": [{"member": "n = 0", "note": "By formal charges, its ions' shifts give a polarisation in µC/cm² of 20.6 in r²SCAN+rVV10, 21 in PBEsol and 17 in the LDA. Its own record lists a doubt.", "r²SCAN+rVV10": 27.1, "PBEsol": 27.2, "LDA": 20.9}, {"member": "n = 1 in 4 formula units, Sr₃BaTi₄O₁₂", "note": "By formal charges, its ions' shifts give a polarisation in µC/cm² of 27.2 in r²SCAN+rVV10, 27.2 in PBEsol and 22.3 in the LDA. Its own record lists a doubt.", "r²SCAN+rVV10": 28.8, "PBEsol": 27.9, "LDA": 25.9}, {"member": "n = 3 in 4 formula units, SrBa₃Ti₄O₁₂", "note": "By formal charges, its ions' shifts give a polarisation in µC/cm² of 31.4 in r²SCAN+rVV10, 32.9 in PBEsol and 29.6 in the LDA. Its own record lists a doubt.", "r²SCAN+rVV10": 47.3, "PBEsol": 44.0, "LDA": 40.5}], "agreement": {"margin": 0.5, "all methods": {"on_each_member's_sign": {"agree": 3, "disagree": 0}, "on_each_pair's_order": {"agree": 3, "disagree": 0}}, "PBEsol against r²SCAN+rVV10": {"on_each_member's_sign": {"agree": 3, "disagree": 0}, "on_each_pair's_order": {"agree": 3, "disagree": 0}, "mean_difference": -1.37, "mean_absolute_difference_as_percent_of_the_mean_size": 4.2, "mean_absolute_difference_in_changes_between_members_as_percent_of_their_mean_size": 16.8}, "LDA against r²SCAN+rVV10": {"on_each_member's_sign": {"agree": 3, "disagree": 0}, "on_each_pair's_order": {"agree": 3, "disagree": 0}, "mean_difference": -5.3, "mean_absolute_difference_as_percent_of_the_mean_size": 15.4, "mean_absolute_difference_in_changes_between_members_as_percent_of_their_mean_size": 19.3}}}, {"quantity": "1000 over the mean static permittivity", "methods_and_checks": [{"for": ["n = 0"], "about": "DFT in VASP at 0 K, in small ordered cells, from structures that the learned potential PET-MAD proposed. Each functional has its own relaxations. A ferroelectric cell's permittivity is that of one frozen domain. So a dopant or strain that makes it more polar can lower it here, and yet raise it at room temperature, by bringing the Curie point nearer. No such permittivity has a check against measurements. Of the checks against measurements that bear on such cells, r²SCAN+rVV10 passed 2 and missed 3, as the members' records say. Undoped SrTiO₃ is slightly ferroelectric here in r²SCAN+rVV10 and PBEsol, but not in the LDA, so a change that undoes this can raise its permittivity. The real crystal isn't polar even when cold, because of its ions' quantum motion, which is left out here."}, {"for": ["n = 1 in 4 formula units, Sr₃BaTi₄O₁₂", "n = 3 in 4 formula units, SrBa₃Ti₄O₁₂"], "about": "DFT in VASP at 0 K, in small ordered cells, from structures that the learned potential PET-MAD proposed. Each functional has its own relaxations. A ferroelectric cell's permittivity is that of one frozen domain. So a dopant or strain that makes it more polar can lower it here, and yet raise it at room temperature, by bringing the Curie point nearer. No such permittivity has a check against measurements. Of the checks against measurements that bear on such cells, r²SCAN+rVV10 passed 2 and missed 4, as the members' records say. It missed the check of changes with doping and alloying. A doped cell is one arrangement in one shape of cell, either of which can decide the sign of a change. Undoped SrTiO₃ is slightly ferroelectric here in r²SCAN+rVV10 and PBEsol, but not in the LDA, so a change that undoes this can raise its permittivity. The real crystal isn't polar even when cold, because of its ions' quantum motion, which is left out here."}], "members": [{"member": "n = 0", "note": "By formal charges, its ions' shifts give a polarisation in µC/cm² of 20.6 in r²SCAN+rVV10, 21 in PBEsol and 17 in the LDA. Its own record lists a doubt.", "r²SCAN+rVV10": 16.8, "PBEsol": 15.1, "LDA": 16.4}, {"member": "n = 1 in 4 formula units, Sr₃BaTi₄O₁₂", "note": "By formal charges, its ions' shifts give a polarisation in µC/cm² of 27.2 in r²SCAN+rVV10, 27.2 in PBEsol and 22.3 in the LDA. Its own record lists a doubt.", "r²SCAN+rVV10": 17.2, "PBEsol": 14.9, "LDA": 17.0}, {"member": "n = 3 in 4 formula units, SrBa₃Ti₄O₁₂", "note": "By formal charges, its ions' shifts give a polarisation in µC/cm² of 31.4 in r²SCAN+rVV10, 32.9 in PBEsol and 29.6 in the LDA. Its own record lists a doubt.", "r²SCAN+rVV10": 17.7, "PBEsol": 17.2, "LDA": 20.0}], "agreement": {"margin": 0.4, "all methods": {"on_each_member's_sign": {"agree": 3, "disagree": 0}, "on_each_pair's_order": {"agree": 2, "disagree": 0, "too_close_to_tell": 1}}, "PBEsol against r²SCAN+rVV10": {"on_each_member's_sign": {"agree": 3, "disagree": 0}, "on_each_pair's_order": {"agree": 2, "disagree": 0, "too_close_to_tell": 1}, "mean_difference": -1.5, "mean_absolute_difference_as_percent_of_the_mean_size": 8.7, "mean_absolute_difference_in_changes_between_members_as_percent_of_their_mean_size": 200.0}, "LDA against r²SCAN+rVV10": {"on_each_member's_sign": {"agree": 3, "disagree": 0}, "on_each_pair's_order": {"agree": 2, "disagree": 0, "too_close_to_tell": 1}, "mean_difference": 0.567, "mean_absolute_difference_as_percent_of_the_mean_size": 5.6, "mean_absolute_difference_in_changes_between_members_as_percent_of_their_mean_size": 300.0}}}, {"quantity": "the permittivity between fields of ±1 MV/cm normal to the film", "methods_and_checks": [{"for": ["n = 0"], "about": "DFT in VASP at 0 K, in small ordered cells, from structures that the learned potential PET-MAD proposed. Each functional has its own relaxations. Of the checks against measurements that bear on such cells, r²SCAN+rVV10 passed none and missed 1, as the members' records say."}, {"for": ["n = 1 in 4 formula units, Sr₃BaTi₄O₁₂", "n = 3 in 4 formula units, SrBa₃Ti₄O₁₂"], "about": "DFT in VASP at 0 K, in small ordered cells, from structures that the learned potential PET-MAD proposed. Each functional has its own relaxations. Of the checks against measurements that bear on such cells, r²SCAN+rVV10 passed none and missed 1, as the members' records say. A doped cell is one arrangement in one shape of cell, either of which can decide the sign of a change."}], "members": [{"member": "n = 0", "note": "Its own record lists a doubt.", "r²SCAN+rVV10": 37.4, "PBEsol": 36.8, "LDA": 50.6}, {"member": "n = 1 in 4 formula units, Sr₃BaTi₄O₁₂", "note": "Its own record lists a doubt.", "r²SCAN+rVV10": 34.7, "PBEsol": 36.3, "LDA": 39.2}, {"member": "n = 3 in 4 formula units, SrBa₃Ti₄O₁₂", "note": "Its own record lists a doubt.", "r²SCAN+rVV10": 21.2, "PBEsol": 22.6, "LDA": 24.6}], "agreement": {"margin": 1.1, "all methods": {"on_each_member's_sign": {"agree": 3, "disagree": 0}, "on_each_pair's_order": {"agree": 2, "disagree": 0, "too_close_to_tell": 1}}, "PBEsol against r²SCAN+rVV10": {"on_each_member's_sign": {"agree": 3, "disagree": 0}, "on_each_pair's_order": {"agree": 2, "disagree": 0, "too_close_to_tell": 1}, "mean_difference": 0.8, "mean_absolute_difference_as_percent_of_the_mean_size": 3.9, "mean_absolute_difference_in_changes_between_members_as_percent_of_their_mean_size": 13.6}, "LDA against r²SCAN+rVV10": {"on_each_member's_sign": {"agree": 3, "disagree": 0}, "on_each_pair's_order": {"agree": 3, "disagree": 0}, "mean_difference": 7.03, "mean_absolute_difference_as_percent_of_the_mean_size": 22.6, "mean_absolute_difference_in_changes_between_members_as_percent_of_their_mean_size": 60.5}}}, {"quantity": "the gap, in eV", "methods_and_checks": [{"for": ["n = 0"], "about": "DFT in VASP at 0 K, in small ordered cells, from structures that the learned potential PET-MAD proposed. Each functional has its own relaxations, but for the hybrids and any G₀W₀, which are on the r²SCAN+rVV10 structures. Of the checks against measurements that bear on such cells, HSE06 passed 1 and missed none, as the members' records say."}, {"for": ["n = 1 in 4 formula units, Sr₃BaTi₄O₁₂", "n = 3 in 4 formula units, SrBa₃Ti₄O₁₂"], "about": "DFT in VASP at 0 K, in small ordered cells, from structures that the learned potential PET-MAD proposed. Each functional has its own relaxations, but for the hybrids and any G₀W₀, which are on the r²SCAN+rVV10 structures. Of the checks against measurements that bear on such cells, HSE06 passed 1 and missed none, as the members' records say. A doped cell is one arrangement in one shape of cell, either of which can decide the sign of a change."}], "members": [{"member": "n = 0", "note": "Its own record lists a doubt.", "r²SCAN+rVV10": 2.67, "PBEsol": 2.29, "LDA": 2.33, "HSE06": 3.83, "dielectric-dependent hybrid": 3.81}, {"member": "n = 1 in 4 formula units, Sr₃BaTi₄O₁₂", "note": "Its own record lists a doubt.", "r²SCAN+rVV10": 2.47, "PBEsol": 2.09, "LDA": 2.12, "HSE06": 3.61, "dielectric-dependent hybrid": 3.61}, {"member": "n = 3 in 4 formula units, SrBa₃Ti₄O₁₂", "note": "Its own record lists a doubt.", "r²SCAN+rVV10": 2.3, "PBEsol": 1.89, "LDA": 1.88, "HSE06": 3.44, "dielectric-dependent hybrid": 3.44}], "agreement": {"margin": 0.02, "all methods": {"on_each_member's_sign": {"agree": 3, "disagree": 0}, "on_each_pair's_order": {"agree": 3, "disagree": 0}}, "PBEsol against r²SCAN+rVV10": {"on_each_member's_sign": {"agree": 3, "disagree": 0}, "on_each_pair's_order": {"agree": 3, "disagree": 0}, "mean_difference": -0.39, "mean_absolute_difference_as_percent_of_the_mean_size": 15.7, "mean_absolute_difference_in_changes_between_members_as_percent_of_their_mean_size": 8.1}, "LDA against r²SCAN+rVV10": {"on_each_member's_sign": {"agree": 3, "disagree": 0}, "on_each_pair's_order": {"agree": 3, "disagree": 0}, "mean_difference": -0.37, "mean_absolute_difference_as_percent_of_the_mean_size": 14.9, "mean_absolute_difference_in_changes_between_members_as_percent_of_their_mean_size": 21.6}, "HSE06 against r²SCAN+rVV10": {"on_each_member's_sign": {"agree": 3, "disagree": 0}, "on_each_pair's_order": {"agree": 3, "disagree": 0}, "mean_difference": 1.15, "mean_absolute_difference_as_percent_of_the_mean_size": 46.2, "mean_absolute_difference_in_changes_between_members_as_percent_of_their_mean_size": 5.4}, "dielectric-dependent hybrid against r²SCAN+rVV10": {"on_each_member's_sign": {"agree": 3, "disagree": 0}, "on_each_pair's_order": {"agree": 3, "disagree": 0}, "mean_difference": 1.14, "mean_absolute_difference_as_percent_of_the_mean_size": 46.0, "mean_absolute_difference_in_changes_between_members_as_percent_of_their_mean_size": 0.0}}}]}